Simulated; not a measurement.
{"formula": "SrBi2Ta2O9", "space_group": "Cmc2_1", "property": "a dopant's or impurity's charge states, levels and formation energy", "of": {"defect": "interstitial Pd"}, "series": ["Guests between the atoms in SrBi2Ta2O9 (Cmc2_1)", "Pd between the atoms in different crystals"], "results": {"r²SCAN": {"method": {"name": "r²SCAN supercell at one k-point, searched from several starting structures in PBEsol, corrected for its size, and set against HSE06's band edges, with the energies of the states that are stable or nearly so from a larger supercell of 252 atoms", "program": "VASP 6.6.1 for the supercells and the alignment of the band edges, and our DFT code for the host's permittivities, gap in HSE06 and competing phases, with our own scripts for the search, the relaxations and the size correction", "known_error": "As it's run here, against 10 measured levels of interstitials (all in Si or Ge), this method was 0.08 eV off on average, or 7% of the gap (18% at worst), where guessing mid-gap is 27% off. Any that it didn't find in the gap (2) count as at its edge. That passed our mark. As it's run here, against 33 measured levels of 4d and 5d metals on a site (21 in Si or Ge), this method was 0.18 eV off on average, or 14% of the gap (35% at worst), and mostly too high, where guessing mid-gap is 26% off. Any that it didn't find in the gap (5) count as at its edge. That passed our mark. The tests of the method as it's run here weren't blind: the calculation, and our rules for which values count, were refined after results on those cases had been seen, though nothing was fitted to them. Formation energies were checked only for 8 interstitial 3d metals in Si, and were 0.43 eV (16%) from measured ones on average, and mostly too low.", "formation_energies": "They are VASP's, all lowered by 0.07 eV, which is our DFT code's difference from it on single points at a charge of +2, each with its own elements. That is because VASP's PAW files here are lighter."}, "values": {"host_band_gap_in_HSE06_eV": 3.77, "stable_charges": [4, 3, 2, 1, 0], "further_charges_may_be_stable": true, "transition_levels": [{"charges": "+4/+3", "above_valence_band_eV": 1.15, "below_conduction_band_eV": 2.62}, {"charges": "+3/+2", "above_valence_band_eV": 1.25, "below_conduction_band_eV": 2.52}, {"charges": "+2/+1", "above_valence_band_eV": 2.44, "below_conduction_band_eV": 1.32}, {"charges": "+1/0", "above_valence_band_eV": 2.61, "below_conduction_band_eV": 1.15}], "formation_energy_with_fermi_level_at_valence_band_top_eV": {"+4": -4.84, "+3": -3.69, "+2": -2.45, "+1": -0.01, "0": 2.61}, "formation_energy_with_fermi_level_in_mid_gap_eV": 1.32, "growth_for_these_energies": {"favours_the_defect": "most", "chemical_potentials_from_elements_at_0_K_eV": {"Pd": 0.0}, "in_equilibrium_with": ["elemental Pd"]}, "unpaired_electrons": {"+4": 0, "+3": 1, "+2": 0, "+1": 1, "0": 0}, "capture_of_a_carrier": {"charge_before": 1, "captures": "hole", "zero_phonon_line_eV": 2.44, "relaxation_energy_eV": 1.17, "mean_phonon_energy_meV": 44, "huang_rhys_factor": 26.3, "classical_barrier_to_nonradiative_capture_eV": 0.35, "emission_peak_if_radiative_eV": 1.28, "emission_width_at_300_K_eV": 0.64}}, "bader_charges": {"method": "Bader's partition of r²SCAN's density in our DFT code, on VASP's structures and spins, in units of e. They are usually much smaller than formal charges.", "by_the_cell's_charge": {"+4": {"guest": 0.93, "nearest_neighbours": [{"element": "O", "count": 4, "mean_charge": -1.14, "in_the_perfect_crystal": -1.26}]}, "+3": {"guest": 0.89, "nearest_neighbours": [{"element": "O", "count": 4, "mean_charge": -1.15, "in_the_perfect_crystal": -1.26}]}, "+2": {"guest": 0.78, "nearest_neighbours": [{"element": "O", "count": 4, "mean_charge": -1.17, "in_the_perfect_crystal": -1.26}]}, "+1": {"guest": 0.47, "nearest_neighbours": [{"element": "O", "count": 4, "mean_charge": -1.22, "in_the_perfect_crystal": -1.26}]}, "0": {"guest": 0.07, "nearest_neighbours": [{"element": "O", "count": 2, "mean_charge": -1.18, "in_the_perfect_crystal": -1.24}]}}}, "second_code": {"method": "Our DFT code repeated the stable states in r²SCAN as single points on VASP's structures and spins, with its own PAW files and its own energies of the elements. It then searched each for a lower electronic state, with the spin free and the atoms held. The structures, the band edges, any change in a larger supercell and any hydrogen-like estimate are taken from the first calculation, so those aren't checked.", "levels_above_valence_band": {"(+4/+3)": {"VASP_eV": 1.15, "dft_eV": 1.2, "difference_as_percent_of_the_gap": 1.3}, "(+3/+2)": {"VASP_eV": 1.25, "dft_eV": 1.27, "difference_as_percent_of_the_gap": 0.7}, "(+2/+1)": {"VASP_eV": 2.44, "dft_eV": 2.45, "difference_as_percent_of_the_gap": 0.1}, "(+1/0)": {"VASP_eV": 2.61, "dft_eV": 2.66, "difference_as_percent_of_the_gap": 1.1}}, "formation_energy_from_the_elements_in_mid_gap": {"VASP_eV": 1.39, "dft_eV": 1.32, "difference_as_percent": -5.0}, "search_by_charge": {"+4": "It found no state more than 0.05 eV lower.", "+3": "It found no state more than 0.05 eV lower.", "+2": "It found no state more than 0.05 eV lower.", "+1": "It found no state more than 0.05 eV lower.", "0": "It found no state more than 0.05 eV lower."}}, "g0w0": {"method": "Our DFT code ran G₀W₀ from r²SCAN, without spin–orbit coupling, on the host's own cell, with a k-mesh of 5×5×2, and on the defect's closed shells, with the supercell's 112 sites and one k-point. A closed shell's quasiparticle gives the level with the atoms held, and our own code corrects that for the cell's size, taking its charge as a point. VASP's energy of the relaxation that follows is added where an electron leaves, and subtracted where one arrives. A level that takes several electrons at once is the mean of its steps. These levels weren't converged in the cell's size or checked against measurements, and a d or f level can depend strongly on the functional from which G₀W₀ starts.", "host's_gap_eV": 4.11, "levels": {"(+4/+3)": {"r²SCAN's_level_as_percent_of_HSE06's_gap": 30, "G₀W₀'s_level_above_its_valence_band_eV": 1.11, "as_percent_of_its_gap": 27, "steps": [{"from_charge": 4, "to_charge": 3, "G₀W₀'s_level_with_the_atoms_held_eV": 1.69, "r²SCAN's_relaxation_energy_eV": 0.61, "change_in_a_larger_supercell_eV": 0.03}]}, "(+3/+2)": {"r²SCAN's_level_as_percent_of_HSE06's_gap": 33, "G₀W₀'s_level_above_its_valence_band_eV": 1.14, "as_percent_of_its_gap": 28, "steps": [{"from_charge": 2, "to_charge": 3, "G₀W₀'s_level_with_the_atoms_held_eV": 0.62, "r²SCAN's_relaxation_energy_eV": 0.49, "change_in_a_larger_supercell_eV": 0.02}]}, "(+2/+1)": {"r²SCAN's_level_as_percent_of_HSE06's_gap": 65, "G₀W₀'s_level_above_its_valence_band_eV": 2.48, "as_percent_of_its_gap": 60, "steps": [{"from_charge": 2, "to_charge": 1, "G₀W₀'s_level_with_the_atoms_held_eV": 3.77, "r²SCAN's_relaxation_energy_eV": 1.31, "change_in_a_larger_supercell_eV": 0.01}]}, "(+1/0)": {"r²SCAN's_level_as_percent_of_HSE06's_gap": 69, "G₀W₀'s_level_above_its_valence_band_eV": 2.71, "as_percent_of_its_gap": 66, "steps": [{"from_charge": 0, "to_charge": 1, "G₀W₀'s_level_with_the_atoms_held_eV": 1.57, "r²SCAN's_relaxation_energy_eV": 1.13, "change_in_a_larger_supercell_eV": 0.02}]}}}}, "HSE06": {"method": {"name": "HSE06 supercell at one k-point, with the atoms relaxed from where r²SCAN left them after a search in PBEsol, and also from where the other hybrid did, and corrected for its size, with r²SCAN's changes of energy in a larger supercell of 252 atoms", "program": "Our DFT code, after the semilocal runs in VASP 6.6.1, with our own scripts for the search, the relaxations and the size correction", "known_error": "As it's run here, against 9 measured levels of interstitials (all in Si or Ge), this method was 0.13 eV off on average, or 12% of the gap (28% at worst), where guessing mid-gap is 26% off. Any that it didn't find in the gap (2) count as at its edge. That missed our pass mark, since it lacked over a fifth of the levels. It gave no value for 1 more. As it's run here, against 33 measured levels of 4d and 5d metals on a site (21 in Si or Ge), this method was 0.12 eV off on average, or 10% of the gap (32% at worst), and mostly too high, where guessing mid-gap is 26% off. Any that it didn't find in the gap (6) count as at its edge. That passed our mark. The tests of the method as it's run here weren't blind: the calculation, and our rules for which values count, were refined after results on those cases had been seen, though nothing was fitted to them."}, "values": {"host_band_gap_eV": 3.76, "stable_charges": [4, 3, 2, 1, 0], "further_charges_may_be_stable": true, "transition_levels": [{"charges": "+4/+3", "above_valence_band_eV": 1.06, "below_conduction_band_eV": 2.7}, {"charges": "+3/+2", "above_valence_band_eV": 1.06, "below_conduction_band_eV": 2.7}, {"charges": "+2/+1", "above_valence_band_eV": 2.38, "below_conduction_band_eV": 1.38}, {"charges": "+1/0", "above_valence_band_eV": 2.66, "below_conduction_band_eV": 1.1}], "capture_of_a_carrier": {"charge_before": 1, "captures": "hole", "zero_phonon_line_eV": 2.38, "relaxation_energy_eV": 1.45, "mean_phonon_energy_meV": 48, "huang_rhys_factor": 30.4, "classical_barrier_to_nonradiative_capture_eV": 0.15, "emission_peak_if_radiative_eV": 0.93, "emission_width_at_300_K_eV": 0.73}}}, "DD-RSH-CAM": {"method": {"name": "DD-RSH-CAM supercell at one k-point, with the atoms relaxed from where r²SCAN left them after a search in PBEsol, and also from where the other hybrid did, and corrected for its size, with r²SCAN's changes of energy in a larger supercell of 252 atoms", "program": "Our DFT code, after the semilocal runs in VASP 6.6.1, with our own scripts for the search, the relaxations and the size correction", "known_error": "As it's run here, against 9 measured levels of interstitials (all in Si or Ge), this method was 0.23 eV off on average, or 20% of the gap (54% at worst), and mostly too high, where guessing mid-gap is 26% off. Any that it didn't find in the gap (2) count as at its edge. That missed our pass mark, since it lacked over a fifth of the levels. It gave no value for 1 more. As it's run here, against 31 measured levels of 4d and 5d metals on a site (21 in Si or Ge), this method was 0.17 eV off on average, or 13% of the gap (32% at worst), and mostly too high, where guessing mid-gap is 25% off. Any that it didn't find in the gap (6) count as at its edge. That passed our mark. It gave no value for 2 more. The tests of the method as it's run here weren't blind: the calculation, and our rules for which values count, were refined after results on those cases had been seen, though nothing was fitted to them."}, "values": {"host_band_gap_eV": 4.43, "stable_charges": [4, 2, 1, 0], "further_charges_may_be_stable": true, "transition_levels": [{"charges": "+4/+2", "above_valence_band_eV": 1.4, "below_conduction_band_eV": 3.04}, {"charges": "+2/+1", "above_valence_band_eV": 2.64, "below_conduction_band_eV": 1.79}, {"charges": "+1/0", "above_valence_band_eV": 3.29, "below_conduction_band_eV": 1.14}], "capture_of_a_carrier": {"charge_before": 1, "captures": "hole", "zero_phonon_line_eV": 2.64, "relaxation_energy_eV": 1.65, "mean_phonon_energy_meV": 49, "huang_rhys_factor": 34.0, "classical_barrier_to_nonradiative_capture_eV": 0.15, "emission_peak_if_radiative_eV": 0.99, "emission_width_at_300_K_eV": 0.78}}}}, "agreement": "The functionals r²SCAN, HSE06 and DD-RSH-CAM agree that this defect can turn positive (a donor level), but not on its charges: in r²SCAN and HSE06 it is stable at a charge of +4, +3, +2, +1 and 0; in DD-RSH-CAM at +4, +2, +1 and 0. A level counts here however deep it is, and needn't dope the crystal. Further charges may be stable in each. Of the levels that can be compared, (+2/+1) differs most: r²SCAN, HSE06 and DD-RSH-CAM put it 65%, 63% and 60% of the way up their gaps, and differ by 5% of the gap. These results aren't independent: the hybrids start from r²SCAN's structures and spins, or from each other's, and try no other charge, and r²SCAN takes HSE06's band edges.", "formation_energy_from_the_elements_in_mid_gap": {"about": "The guest comes from its element at 0 K, and any atom that it replaces returns to its own, so no compound limits their chemical potentials. The Fermi level is in the middle of HSE06's gap, and each method has its own lowest charge there. The elements have r²SCAN's structures and magnetic orders in each method, but for weak moments and moves worth under 0.05 eV, and any change that r²SCAN found in a larger supercell is added in each. Unless it's noted otherwise, the r²SCAN and rev-vdW-DF2 values are VASP's, shifted by our DFT code's difference from it on single points in r²SCAN. The HSE06 value comes from the same code and supercells as its levels, with no dispersion forces. The rev-vdW-DF2 value comes from single points in VASP on r²SCAN's structures and spins, at each charge within 0.5 eV of the lowest in r²SCAN. HSE06's and rev-vdW-DF2's formation energies haven't been checked against measurements. HSE06's value rests on elemental Pd, and a hybrid is poorly suited to a metal with partly filled d bands.", "r²SCAN": {"program": "VASP, shifted towards our DFT code", "charge": 2, "energy_eV": 1.32}, "HSE06": {"program": "our DFT code", "charge": 2, "energy_eV": 1.12, "by_charge_with_fermi_level_at_valence_band_top_eV": {"+4": -4.75, "+3": -3.69, "+2": -2.64, "+1": -0.26, "0": 2.4}}, "rev-vdW-DF2": {"program": "VASP, shifted towards our DFT code", "charge": 2, "energy_eV": 1.48}, "agreement": {"on_the_sign": "they agree", "spread_eV": 0.36, "spread_as_percent_of_the_mean_size": 28}}, "explaining_quantities": {"about": "These are for the first supercell, and the charges that came out stable, except those whose energy is only an estimate. Each functional relaxes from the last one's structure, and stops once it's predicted to gain under 8 meV more (16 in r²SCAN, after its first step), so distances may be a few hundredths of an Å off its own minimum, or still the last one's. One k-point can split bonds that should be equal, by as much as 6% for a soft centre in a narrow gap, and so a splitting of that size doesn't show a real distortion. A guest's move off its site may be false too. Orbitals are Kohn–Sham ones at the supercell's one k-point, which misses the band edges, and count from that functional's own valence-band top with no correction for the cell's charge, so they aren't transition levels. The nearest atoms needn't all be bonded.", "host_band_edges_on_r²SCAN's_structure_with_the_mean_potentials_aligned": {"r²SCAN": {"valence_band_top_eV": 0.0, "conduction_band_bottom_eV": 2.92}, "HSE06": {"valence_band_top_eV": -0.57, "conduction_band_bottom_eV": 3.2}}, "host_static_permittivity_in_r²SCAN_principal_values": [65.8, 75.7, 85.4], "r²SCAN": {"moments_and_shares": "within VASP's atomic spheres", "by_charge": {"+4": {"nearest_atoms_Å": {"O": [2.0, 2.02, 2.04, 2.05]}, "largest_move_of_a_host_atom_Å": 0.5, "the_cell's_moment_μB": 0, "highest_filled_orbital": {"eV": -0.06, "percent_on_the_guest": 2}, "lowest_empty_orbital": {"eV": 0.86, "percent_on_the_guest": 22}}, "+3": {"nearest_atoms_Å": {"O": [2.01, 2.04, 2.05, 2.06]}, "largest_move_of_a_host_atom_Å": 0.52, "the_cell's_moment_μB": 1, "moment_on_the_guest_μB": 0.28, "highest_filled_orbital": {"eV": 0.48, "percent_on_the_guest": 23}, "lowest_empty_orbital": {"eV": 0.89, "percent_on_the_guest": 30}}, "+2": {"nearest_atoms_Å": {"O": [2.02, 2.05, 2.05, 2.08]}, "largest_move_of_a_host_atom_Å": 0.55, "the_cell's_moment_μB": 0, "highest_filled_orbital": {"eV": 0.7, "percent_on_the_guest": 36}, "lowest_empty_orbital": {"eV": 2.64, "percent_on_the_guest": 56}}, "+1": {"nearest_atoms_Å": {"O": [2.15, 2.19, 2.25, 2.31]}, "largest_move_of_a_host_atom_Å": 0.44, "the_cell's_moment_μB": 1, "moment_on_the_guest_μB": 0.67, "highest_filled_orbital": {"eV": 1.34, "percent_on_the_guest": 55}, "lowest_empty_orbital": {"eV": 2.71, "percent_on_the_guest": 66}}, "0": {"nearest_atoms_Å": {"O": [2.02, 2.15], "Bi": [2.73, 2.77]}, "largest_move_of_a_host_atom_Å": 0.55, "the_cell's_moment_μB": 0, "highest_filled_orbital": {"eV": 1.46, "percent_on_the_guest": 61}, "lowest_empty_orbital": {"eV": 3.24, "percent_on_the_guest": 0}}}}, "HSE06": {"moments_and_shares": "Hirshfeld's and Voronoi's, in our DFT code", "by_charge": {"+4": {"nearest_atoms_Å": {"O": [1.99, 2.01, 2.02, 2.03]}, "largest_move_of_a_host_atom_Å": 0.57, "the_cell's_moment_μB": 0, "highest_filled_orbital": {"eV": -0.07, "percent_on_the_guest": 3}, "lowest_empty_orbital": {"eV": 1.8, "percent_on_the_guest": 18}}, "+3": {"nearest_atoms_Å": {"O": [2.0, 2.02, 2.03, 2.04]}, "largest_move_of_a_host_atom_Å": 0.59, "the_cell's_moment_μB": 1, "moment_on_the_guest_μB": 0.3, "highest_filled_orbital": {"eV": 0.54, "percent_on_the_guest": 18}, "lowest_empty_orbital": {"eV": 1.59, "percent_on_the_guest": 28}}, "+2": {"nearest_atoms_Å": {"O": [1.99, 2.04, 2.04, 2.06]}, "largest_move_of_a_host_atom_Å": 0.62, "the_cell's_moment_μB": 0, "highest_filled_orbital": {"eV": 0.7, "percent_on_the_guest": 28}, "lowest_empty_orbital": {"eV": 3.87, "percent_on_the_guest": 46}}, "+1": {"nearest_atoms_Å": {"O": [2.15, 2.21, 2.23, 2.33]}, "largest_move_of_a_host_atom_Å": 0.52, "the_cell's_moment_μB": 1, "moment_on_the_guest_μB": 0.7, "highest_filled_orbital": {"eV": 1.05, "percent_on_the_guest": 42}, "lowest_empty_orbital": {"eV": 4.02, "percent_on_the_guest": 48}}, "0": {"nearest_atoms_Å": {"O": [2.16, 2.28, 2.42], "Ta": [2.59], "Bi": [2.67]}, "largest_move_of_a_host_atom_Å": 0.37, "the_cell's_moment_μB": 0, "highest_filled_orbital": {"eV": 1.44, "percent_on_the_guest": 61}, "lowest_empty_orbital": {"eV": 4.1, "percent_on_the_guest": 0}}}}, "DD-RSH-CAM": {"moments_and_shares": "Hirshfeld's and Voronoi's, in our DFT code", "by_charge": {"+4": {"nearest_atoms_Å": {"O": [1.97, 1.99, 2.01, 2.02]}, "largest_move_of_a_host_atom_Å": 0.62, "the_cell's_moment_μB": 0, "highest_filled_orbital": {"eV": -0.05, "percent_on_the_guest": 5}, "lowest_empty_orbital": {"eV": 2.68, "percent_on_the_guest": 16}}, "+2": {"nearest_atoms_Å": {"O": [1.98, 2.03, 2.04, 2.06]}, "largest_move_of_a_host_atom_Å": 0.66, "the_cell's_moment_μB": 0, "highest_filled_orbital": {"eV": 0.66, "percent_on_the_guest": 26}, "lowest_empty_orbital": {"eV": 4.76, "percent_on_the_guest": 1}}, "+1": {"nearest_atoms_Å": {"O": [2.17, 2.22, 2.24, 2.33]}, "largest_move_of_a_host_atom_Å": 0.55, "the_cell's_moment_μB": 1, "moment_on_the_guest_μB": 0.77, "highest_filled_orbital": {"eV": 1.0, "percent_on_the_guest": 36}, "lowest_empty_orbital": {"eV": 4.76, "percent_on_the_guest": 0}}, "0": {"nearest_atoms_Å": {"O": [2.18, 2.31, 2.47], "Ta": [2.62], "Bi": [2.66]}, "largest_move_of_a_host_atom_Å": 0.35, "the_cell's_moment_μB": 0, "highest_filled_orbital": {"eV": 1.27, "percent_on_the_guest": 60}, "lowest_empty_orbital": {"eV": 4.79, "percent_on_the_guest": 0}}}}}, "structure": {"host": {"relaxed_in": "r²SCAN", "relaxed_by": "our DFT code", "cell": {"a": 25.143, "b": 5.553, "c": 5.558}, "sites": [["Sr", "4a", 0, 0.2478, 0], ["Bi", "8b", 0.1999, 0.2819, 0.0875], ["Ta", "8b", 0.0833, 0.2521, 0.4973], ["O", "4a", 0, 0.2068, 0.4833], ["O", "8b", 0.0675, 0.4914, 0.7453], ["O", "8b", 0.0836, 0.0127, 0.2263], ["O", "8b", 0.1567, 0.317, 0.4776], ["O", "8b", 0.2503, 0.0204, 0.2961]], "starting_structure": "a measured one from the Crystallography Open Database"}, "defect_in_r²SCAN": {"supercell_vectors_Å": [[0.0, 0.0, -11.117], [0.0, 11.105, -5.558], [12.571, -2.776, 0.0]], "the_16_nearest_atoms_from_the_guest_by_charge_Å": {"+4": [["O", -1.99, 0.12, -0.19], ["O", 2.0, 0.28, -0.02], ["O", -0.21, 1.64, 1.18], ["O", -0.19, -1.47, -1.41], ["Bi", 0.91, -1.66, 1.84], ["Bi", 0.93, 2.07, -1.5], ["Ta", -2.19, 1.64, 1.25], ["Ta", -2.18, -1.29, -1.67], ["O", 2.13, -2.48, 0.16], ["O", -2.21, 0.15, 2.53], ["O", 2.07, -0.04, 2.78], ["O", 2.12, 0.15, -2.78], ["O", -2.49, -2.6, -0.24], ["O", -2.02, 0.13, -3.04], ["Bi", 3.33, -1.01, -1.18], ["O", -0.21, -3.47, 1.2]], "+3": [["O", -2.0, 0.11, -0.15], ["O", 2.03, 0.24, 0.04], ["O", -0.19, 1.65, 1.2], ["O", -0.16, -1.51, -1.38], ["Bi", 0.9, -1.66, 1.92], ["Bi", 0.99, 2.06, -1.43], ["Ta", -2.15, 1.59, 1.32], ["Ta", -2.15, -1.33, -1.61], ["O", -2.12, 0.1, 2.59], ["O", 2.19, -2.56, 0.2], ["O", 2.16, 0.12, -2.72], ["O", -2.0, 0.09, -2.98], ["O", 2.12, -0.02, 2.91], ["O", -2.45, -2.64, -0.17], ["Bi", 3.34, -1.07, -1.11], ["O", -2.33, 2.93, -0.15]], "+2": [["O", -2.01, 0.13, -0.12], ["O", -0.13, 1.66, 1.2], ["O", -0.11, -1.54, -1.35], ["O", 2.06, 0.2, 0.14], ["Bi", 1.09, 2.09, -1.33], ["Bi", 0.97, -1.61, 2.03], ["Ta", -2.09, -1.33, -1.52], ["Ta", -2.07, 1.57, 1.4], ["O", -2.0, 0.07, 2.65], ["O", 2.23, 0.12, -2.63], ["O", 2.27, -2.61, 0.28], ["O", -1.94, 0.06, -2.93], ["O", -2.38, -2.63, -0.07], ["Bi", 3.39, -1.09, -1.01], ["O", -2.3, 2.95, -0.05], ["O", 2.19, 0.03, 3.03]], "+1": [["O", -2.13, -0.26, -0.13], ["O", -0.11, 1.58, -1.51], ["O", 2.22, -0.36, 0.14], ["O", -0.1, -1.93, 1.26], ["Bi", 1.15, -2.09, -1.25], ["Bi", 1.01, 1.51, 2.01], ["Ta", -2.04, 1.22, -1.5], ["Ta", -1.98, -1.66, 1.38], ["O", -1.95, -0.17, 2.65], ["O", 2.29, 2.49, 0.26], ["O", -2.35, 2.51, -0.06], ["O", 2.27, -0.18, -2.62], ["O", -1.91, -0.17, -2.91], ["Bi", 3.49, 0.98, -0.98], ["O", 2.24, -0.12, 3.02], ["O", -2.3, -3.05, -0.06]], "0": [["O", -0.9, -1.27, -1.29], ["O", 1.68, 1.1, 0.76], ["Bi", 0.35, -0.83, 2.58], ["Bi", 0.37, 2.71, -0.43], ["O", 1.69, 0.77, -2.07], ["O", 1.78, -1.95, 0.92], ["O", -2.61, 0.95, 0.43], ["Ta", -2.64, -0.53, -0.88], ["Bi", 2.88, -0.3, -0.42], ["Bi", 0.5, -3.2, -0.39], ["O", 1.66, -2.0, -1.96], ["O", -0.7, 2.74, 1.79], ["Bi", 0.43, -0.69, -3.26], ["O", -2.95, -1.86, 0.54], ["O", -2.53, 0.81, -2.35], ["O", -0.68, -2.96, 1.91]]}}}, "notes": {"on all the methods": ["Charges from +4 to 0 were calculated, in a supercell of 112 atoms whose images lie 11.1 Å apart. There, at one mean-value k-point, away from Γ, VASP relaxed 136 defect structures with PBEsol, and then, with r²SCAN, the best at each charge that the defect held. A relaxation stops, often at its first step in the second functional, once it is predicted to gain under 4 meV more in the first or 8 meV in the second (16 after its first step), and that gain is counted. One that runs out of steps may have up to 50 meV left. The size correction (after Kumagai and Oba) uses a static permittivity of 66 to 85 by axis. Of the structures in PBEsol, 60 began from random places, at charges of +4, +3, +2, +1 and 0. Where PBEsol left other forms near the best there, the lowest few were relaxed in r²SCAN too. Last, one in PBEsol began from the best structure of a nearby charge. That stage, with its finds carried to nearby charges, lowered the first supercell's own state by 0.09 eV at +2 and 0.40 eV at +1. Since the first supercell's size can decide between close structures, one more of them, at a charge of 0, was relaxed in r²SCAN in a larger one too. No clearly lower state came of that.", "No charge more positive than +4 was calculated, though it may reach one, so a level may be missing, and the formation energy too high.", "Only its likeliest places and some random ones were calculated, so a lower one may have been missed.", "A guest that takes a host atom's site, and leaves that atom between the others, can count as this defect too, but the search often misses such forms. The values aren't compared with those of the two as separate defects, which may cost less.", "Only the nearest neighbours are listed, so longer bonds may be left out.", "Every value leaves out spin–orbit coupling, which in r²SCAN narrows the host's gap by 0.02 eV (1%).", "The host was relaxed with its symmetry kept. On a coarser k-mesh that both codes took, VASP's gap with the supercell's PAW files differs from our DFT code's in HSE06 by −0.061 eV (−1.6%), and in DD-RSH-CAM by −0.062 eV (−1.4%). The conduction-band bottom is set by our DFT code's gap, so depths below it from VASP's cells would change by as much against VASP's own.", "DD-RSH-CAM's share of exact exchange comes from the electronic permittivity in r²SCAN, and wasn't made self-consistent. Fitted to the screening in the random-phase approximation on r²SCAN's bands, its inverse range is 1.40 Å⁻¹.", "The search can still miss a lower structure. In 91 settled defects of a random sample, twelve further random starting structures at each charge that they held lowered the least energy at some Fermi level by over 0.1 eV in 11, in r²SCAN's first supercell. The median of those falls was 0.4 eV (17% of the gap), and the largest 1.9 eV. Counting unstable charges too, 27 of 424 states fell by over 0.1 eV. This record's values include no such further random structures.", "At a charge of +2 and +1, the stage with random starts replaced the search's earlier state, for a gain of under 0.5 eV. That earlier state didn't go on to any larger supercell or hybrid, where it could be the lower. ", "To scale any error here, 0.1 eV is 2.7% of this crystal's gap in HSE06. The tests and other runs of ours that the methods' notes cite mostly used earlier builds of the programs."], "on r²SCAN": ["Aligned by the mean electrostatic potential, HSE06's valence-band top lies 0.57 eV below r²SCAN's, and its conduction-band bottom 0.28 eV above r²SCAN's, whose gap is 2.92 eV with the supercell's settings. Unless it is said below, a deep level stays put while those edges move, so its depth changes by that edge's shift.", "With r²SCAN, VASP also relaxed the states that are stable or nearly so in a larger supercell, of 252 atoms whose images lie 15.1 Å apart, and corrected them likewise. That changed their energies by −0.10 eV at +4, −0.07 eV at +3, −0.06 eV at +2, −0.04 eV at +1 and −0.02 eV at 0. The results include those changes, while the structures and the relaxation that follows a capture are the first cell's. Any other charge takes the change of the nearest one that was repeated. Counting from the valence-band top, the first cell alone gave (+4/+3) at 1.12 eV; (+3/+2) at 1.23 eV; (+2/+1) at 2.43 eV; (+1/0) at 2.60 eV.", "At a charge of +2, it has 4 O at 2.02 to 2.08 Å. At a charge of +1, with one unpaired electron and 63% of the atoms' spin on one Pd, it has 4 O at 2.15 to 2.31 Å. At a charge of +3, with one unpaired electron and 30% of the atoms' spin on one Pd, it has 4 O at 2.01 to 2.06 Å. At a charge of +4, it has 4 O at 2.00 to 2.05 Å. At a charge of 0, it has 2 O at 2.02 to 2.15 Å.", "At a charge of +1 the defect can capture a hole from the valence-band top, which frees 2.44 eV. The atoms then move, by 3.8 amu^½ Å in mass-weighted distance, and give 1.17 eV to phonons, so the emission peaks at 1.28 eV. Of that relaxation, 0.29 eV is the correction for the cell's size, mostly for the ions' polarisation beyond it. The motion and its forces are only those within the cell. By the forces that set off that motion, the phonons' mean energy is 44 meV, and so the Huang–Rhys factor is 26. That makes the band 0.54 eV wide at half its height in the cold, and 0.64 eV at 300 K. The two states' parabolas cross 0.35 eV up, which is the classical barrier to capture without light. Any error in HSE06's gap passes into these energies. Stiff modes rule the phonons' mean energy, so the Huang–Rhys factor is a lower bound. This isn't the light of a transition within Pd's own d or f shells, which wasn't calculated. The hole is taken from its band's edge, though by this method it first traps itself in this crystal, by 0.61 eV, which would lower the zero-phonon line by as much. In our tests of an earlier version of this method in GaN, emission peaks were 0.15 to 0.9 eV too low, or 4 to 26% of its gap.", "Where Pd has a partly filled d or f shell, its levels are less sure, since r²SCAN misplaces such a shell. No run was made at a negative charge, since the search stops where PBEsol shows no level of the defect's own for more electrons, so such a state isn't ruled out.", "With the Fermi level less than 1.23 eV above the valence-band top its energy is below zero, so it would form until it had pushed the Fermi level back.", "The charges +3 and +1 are stable by 0.09 eV at most, which is within this method's error, so they may not all be stable. In such a compound of Bi and Ta, HSE06's gap may be too wide as well as too narrow, and the levels' depths err with it. The edges' error also passes into the formation energies of charged states, and of those with a shallow or localised carrier.", "The chemical potentials rest on energies at 0 K in r²SCAN, by our DFT code, of the elements, the host and any competing phases, each relaxed within its symmetry and searched for lower magnetic states in small cells. Those phases were picked from lists of known and predicted crystals by earlier calculations and learned potentials' estimates, so one may have been missed. Unmeasured cells that seem to be only the host with a little of the guest weren't counted."], "on HSE06": ["Our DFT code then relaxed the perfect cell and seven of the defect's structures in HSE06, on the same lattice. The perfect cell's atoms moved by up to 0.07 Å, which gained 0.29 eV, and the defect's structures were given the same moves beforehand. The valence-band top and the gap of 3.76 eV are HSE06's by our DFT code for the crystal's own cell, whose atoms were relaxed likewise, but on a k-mesh and with its symmetry kept. That narrowed the gap by 0.01 eV.", "At each structure's end our DFT code searched for a lower electronic state, with the net spin free. The atoms were held in that search, so it can miss a state that is lower only once they have moved. For the states that count it found none more than 0.03 eV lower.", "At a charge of 0 the defect was also relaxed from the structure and spin that it has in DD-RSH-CAM, which gave the state that counts, whose gain on relaxing is from there.", "With r²SCAN, VASP also relaxed the states that are stable or nearly so in a larger supercell, of 252 atoms whose images lie 15.1 Å apart, and corrected them likewise. That changed their energies by −0.10 eV at +4, −0.07 eV at +3, −0.06 eV at +2, −0.04 eV at +1 and −0.02 eV at 0. HSE06 wasn't run in that cell, and its energies at those charges are given the same changes. Any other charge takes the change of the nearest one that was repeated.", "As the Fermi level rises through the gap, the defect's charge goes from +4 to +3, then +2, then +1, then 0. (+4/+3) lies 1.06 eV above the valence-band top and 2.70 eV below the conduction-band bottom. (+3/+2) lies 1.06 eV above the valence-band top and 2.70 eV below the conduction-band bottom. (+2/+1) lies 2.38 eV above the valence-band top and 1.38 eV below the conduction-band bottom. (+1/0) lies 2.66 eV above the valence-band top and 1.10 eV below the conduction-band bottom. No negative state was found to be stable in the gap.", "Counting from the valence-band top, the study from r²SCAN's energies, in HSE06's gap of 3.77 eV on r²SCAN's structure, has (+4/+3) at 1.15 eV; (+3/+2) at 1.24 eV; (+2/+1) at 2.44 eV; (+1/0) at 2.61 eV.", "At a charge of +2, it has 4 O at 1.99 to 2.06 Å. At a charge of +3, with one unpaired electron and 30% of the atoms' spin on one Pd, it has 4 O at 2.00 to 2.04 Å. At a charge of +1, with one unpaired electron and 66% of the atoms' spin on one Pd, it has 4 O at 2.15 to 2.33 Å. At a charge of +4, it has 4 O at 1.99 to 2.03 Å. At a charge of 0, it has 3 O at 2.16 to 2.42 Å and 1 Ta at 2.59 Å.", "The defect's own relaxation in HSE06 gained 0.19 eV at +4, 0.15 eV at +3, 0.15 eV at +2, 0.09 eV at +1 and 0.03 eV at 0.", "At a charge of +1 the defect can capture a hole from the valence-band top, which frees 2.38 eV. The atoms then move, by 3.8 amu^½ Å in mass-weighted distance, and give 1.45 eV to phonons, so the emission peaks at 0.93 eV. Of that relaxation, 0.30 eV is the correction for the cell's size, mostly for the ions' polarisation beyond it. The motion and its forces are only those within the cell. By the forces that set off that motion, the phonons' mean energy is 48 meV, and so the Huang–Rhys factor is 30. That makes the band 0.62 eV wide at half its height in the cold, and 0.73 eV at 300 K. The two states' parabolas cross 0.15 eV up, which is the classical barrier to capture without light. Any error in HSE06's gap passes into these energies. Stiff modes rule the phonons' mean energy, so the Huang–Rhys factor is a lower bound. This isn't the light of a transition within Pd's own d or f shells, which wasn't calculated. This hybrid's light, as it's calculated here, wasn't checked against measurement.", "Where Pd has a partly filled d or f shell, its levels are less sure, since its starting structures and spins come from semilocal functionals, and a hybrid too can misplace such a shell. No run was made at a negative charge, since the search stops where PBEsol shows no level of the defect's own for more electrons, so such a state isn't ruled out.", "The charge +3 is stable by only 0.01 eV, which is within this method's error, so it may not be stable at all. In such a compound of Bi and Ta, HSE06's gap may be too wide as well as too narrow, and the levels' depths err with it."], "on DD-RSH-CAM": ["Our DFT code then relaxed the perfect cell and seven of the defect's structures in DD-RSH-CAM, on the same lattice. The perfect cell's atoms moved by up to 0.13 Å, which gained 1.06 eV, and the defect's structures were given the same moves beforehand. The valence-band top and the gap of 4.43 eV are DD-RSH-CAM's by our DFT code for the crystal's own cell, whose atoms were relaxed likewise, but on a k-mesh and with its symmetry kept. That narrowed the gap by 0.03 eV. DD-RSH-CAM's share of exact exchange falls from 100% at short range to 19% at long range, which is the inverse of the crystal's electronic permittivity, and is half way between at 0.3 Å. Where a band edge is made of d levels whose shell isn't full, DD-RSH-CAM's gap can be far too wide: by 1 to 3 eV in the monoxides from MnO to NiO (Liu et al., 2020, J. Phys.: Condens. Matter 32, 015502). In our tests it is 0.7 eV too wide in TiO₂, whose shell is empty, and in LiCoO₂, whose cobalt has no moment, it is 6.5 eV where HSE06 gives 4.2.", "At each structure's end our DFT code searched for a lower electronic state, with the net spin free. The atoms were held in that search, so it can miss a state that is lower only once they have moved. For the states that count it found none more than 0.03 eV lower.", "At a charge of 0 the defect was also relaxed from the structure and spin that it has in HSE06, which gave no clearly lower state that it holds tightly.", "With r²SCAN, VASP also relaxed the states that are stable or nearly so in a larger supercell, of 252 atoms whose images lie 15.1 Å apart, and corrected them likewise. That changed their energies by −0.10 eV at +4, −0.07 eV at +3, −0.06 eV at +2, −0.04 eV at +1 and −0.02 eV at 0. DD-RSH-CAM wasn't run in that cell, and its energies at those charges are given the same changes. Any other charge takes the change of the nearest one that was repeated.", "As the Fermi level rises through the gap, the defect's charge goes from +4 to +2, then +1, then 0. (+4/+2) lies 1.40 eV above the valence-band top and 3.04 eV below the conduction-band bottom. It takes more than one electron at once, but there the charge +3 lies 0.02 eV higher, so near that a negative U isn't shown. (+2/+1) lies 2.64 eV above the valence-band top and 1.79 eV below the conduction-band bottom. (+1/0) lies 3.29 eV above the valence-band top and 1.14 eV below the conduction-band bottom. No negative state was found to be stable in the gap.", "Counting from the valence-band top, the study from r²SCAN's energies, in HSE06's gap of 3.8 eV, has (+4/+3) at 1.15 eV; (+3/+2) at 1.24 eV; (+2/+1) at 2.44 eV; (+1/0) at 2.61 eV. That puts (+4/+3) 2.62 eV, (+3/+2) 2.52 eV, (+2/+1) 1.32 eV and (+1/0) 1.15 eV below HSE06's conduction-band bottom.", "At a charge of +2, it has 4 O at 1.98 to 2.06 Å. At a charge of +1, with one unpaired electron and 69% of the atoms' spin on one Pd, it has 4 O at 2.17 to 2.33 Å. At a charge of +4, it has 4 O at 1.97 to 2.02 Å. At a charge of 0, it has 3 O at 2.18 to 2.47 Å and 1 Ta at 2.62 Å.", "At a charge of +4 the run of a structure that isn't among the stable ones in r²SCAN didn't finish soundly, and is left out.", "The defect's own relaxation in DD-RSH-CAM gained 0.50 eV at +4, 0.41 eV at +3, 0.37 eV at +2, 0.20 eV at +1 and 0.31 eV at 0.", "At a charge of +1 the defect can capture a hole from the valence-band top, which frees 2.64 eV. The atoms then move, by 4.2 amu^½ Å in mass-weighted distance, and give 1.65 eV to phonons, so the emission peaks at 0.99 eV. Of that relaxation, 0.31 eV is the correction for the cell's size, mostly for the ions' polarisation beyond it. The motion and its forces are only those within the cell. By the forces that set off that motion, the phonons' mean energy is 49 meV, and so the Huang–Rhys factor is 34. That makes the band 0.67 eV wide at half its height in the cold, and 0.78 eV at 300 K. The two states' parabolas cross 0.15 eV up, which is the classical barrier to capture without light. Any error in DD-RSH-CAM's gap passes into these energies. Stiff modes rule the phonons' mean energy, so the Huang–Rhys factor is a lower bound. This isn't the light of a transition within Pd's own d or f shells, which wasn't calculated. This hybrid's light, as it's calculated here, wasn't checked against measurement.", "Where Pd has a partly filled d or f shell, its levels are less sure, since its starting structures and spins come from semilocal functionals, and a hybrid too can misplace such a shell. No run was made at a negative charge, since the search stops where PBEsol shows no level of the defect's own for more electrons, so such a state isn't ruled out."]}, "run_times": ["HSE06 single point, with a search for lower states, in our DFT code, 2 runs (112 to 113 atoms): 590 to 852 s each on 8 vCPUs (AMD EPYC).", "HSE06 relaxation, with a search for lower states, in our DFT code, 9 runs (112 to 113 atoms): 1,200 to 6,888 s each on 8 vCPUs (AMD EPYC, Intel Xeon).", "HSE06 band edges of the host in our DFT code (28 atoms): 61 s on 16 vCPUs (AMD EPYC).", "HSE06 relaxation of the host's own cell in our DFT code (28 atoms): 318 s on 8 vCPUs (AMD EPYC).", "HSE06 band edges of the host in our DFT code (28 atoms): 111 s on 8 vCPUs (AMD EPYC).", "DD-RSH-CAM single point, with a search for lower states, in our DFT code, 2 runs (112 to 113 atoms): 1,107 to 1,713 s each on 8 vCPUs (AMD EPYC, Intel Xeon).", "DD-RSH-CAM relaxation, with a search for lower states, in our DFT code, 8 runs (112 to 113 atoms): 2,359 to 10,079 s each on 8 vCPUs (AMD EPYC, Intel Xeon).", "DD-RSH-CAM band edges of the host in our DFT code (28 atoms): 129 s on 16 vCPUs (AMD EPYC).", "DD-RSH-CAM relaxation of the host's own cell in our DFT code (28 atoms): 524 s on 8 vCPUs (AMD EPYC).", "DD-RSH-CAM band edges of the host in our DFT code (28 atoms): 783 s on 8 vCPUs (Intel Xeon).", "DD-RSH-CAM relaxation, with a search for lower states, in our DFT code, which ended unfinished: 21,605 s on 8 vCPUs (Intel Xeon).", "HSE06 single point of a reference in our DFT code (1 atoms): 21 s on 8 vCPUs (AMD EPYC).", "r²SCAN single point, with a search for lower states, in our DFT code, 6 runs (112 to 113 atoms): 144 to 449 s each on 8 vCPUs (AMD EPYC, Intel Xeon).", "r²SCAN single point of a reference in our DFT code (1 atoms): 3 s on 8 vCPUs (AMD EPYC).", "G₀W₀ of the host in our DFT code (28 atoms): 226 s on 16 vCPUs (AMD EPYC).", "G₀W₀ of a doped supercell in our DFT code, 3 runs (113 atoms): 158 to 322 s each on 16 vCPUs (AMD EPYC, Intel Xeon)."]}